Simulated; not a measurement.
{"formula": "GdYZn2As2O2", "space_group": "P4mm", "property": "Bader charges", "method": {"name": "r²SCAN, with Bader's analysis of the density", "program": "our DFT code", "known_error": "In our tests on over 100 crystals, our DFT code's and VASP's mean charges of an element differed by 0.01 e in the median, and by about 0.3 e at most, in perchlorates, where our DFT code's match a calculation with all the electrons."}, "notes": ["A Bader charge is not an oxidation state: in a salt it's usually smaller, and in an alloy it also counts how the atoms share the space.", "Our own script averages the atoms' charges, and gives any maximum of the density on a bond between two like atoms of a non-metal or metalloid to those atoms.", "The remaining notes are on the crystal's structure and ground state.", "The gap in r²SCAN is typically 20 to 30% too narrow, by our tests.", "r²SCAN can choose the wrong magnetic order, or give one to a crystal that really has none."], "values": {"mean_charges_e": {"Gd": 2.05, "Y": 2.15, "Zn": 0.51, "As": -1.22, "O": -1.4}, "mean_basin_volumes_Å3": {"Gd": 15.8, "Y": 14.0, "Zn": 13.7, "As": 28.0, "O": 12.9}}, "structure": {"cell": {"a": 3.953, "c": 8.9}, "sites": [["Gd", "1a", 0, 0, 0], ["Y", "1b", 0.5, 0.5, 0.2479], ["Zn", "2c", 0.5, 0, 0.6257], ["As", "1a", 0, 0, 0.4467], ["As", "1b", 0.5, 0.5, 0.8051], ["O", "2c", 0.5, 0, 0.128]], "relaxed_in": "r²SCAN", "starting_structure": "a calculated one from the Open Quantum Materials Database"}, "ground_state": {"method": "r²SCAN", "program": "our DFT code", "energy_above_hull_meV_per_atom": 1, "magnetic_order": "antiferromagnetic"}, "run_times": {"this_property": ["Our DFT code, r²SCAN single point with Bader charges (16 atoms, 150 k-points, spin-polarised): 2.0 min on 4 vCPUs (Intel Xeon)."]}}